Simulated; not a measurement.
{"formula": "Ni4Pt", "space_group": "I4/m", "property": "orbital make-up of the electronic states", "method": {"name": "r²SCAN, with Löwdin's projections of the states", "program": "our DFT code", "known_error": "In our tests on 61 crystals, our DFT code and VASP agreed within 0.05 eV on a centre and 1 point on a share nine times in ten, but another choice of orbitals often changes a share by 10 to 60% of itself, and typically moves a centre by 0.1 eV, or by 0.3 for an early metal's d and 0.7 for a metal's p."}, "notes": ["Our DFT code projects the states on free atoms' orbitals, made orthogonal by Löwdin's method, and our own script averages over energy, so counts and shares are approximate.", "A shell's centre is the mean energy of the middle 80% of its filled states, over all its element's atoms, and its marks are the means around their 10% and 90% points. Its count includes its share of the bonds, so a formally empty shell has one too.", "Energies are from the Fermi level, and states are counted down to −12 eV. A shell may have gaps between its marks, so its centre is a mean and needn't be a level. Weight in a distant band can pull a mark far out, and the centre too.", "Densities of states are of both spins, and are converged to about 5%, except beside narrow peaks and in dips. Those at the Fermi level are averaged over about 0.1 eV, so beside a steep edge they take in its tail.", "The rest of the states lies in shells that aren't named, such as most elements' outer s, or in no orbital, as between the atoms. Most metals' empty p shells aren't projected on, so their neighbours' counts and shares take in part of that weight.", "These states are calculated without spin–orbit coupling, which would split Pt 5d.", "The remaining notes are on the crystal's structure and ground state.", "r²SCAN can give a metal moments that are too large, or that the real one lacks, and can choose the wrong order."], "values": {"filled_shells": {"Ni 3d": {"electrons_per_atom": 8.8, "centre_eV": -2.24, "lower_mark_eV": -4.4, "upper_mark_eV": -0.7}, "Pt 5d": {"electrons_per_atom": 9.0, "centre_eV": -4.15, "lower_mark_eV": -5.8, "upper_mark_eV": -1.1}}, "states_at_the_fermi_level_per_eV_per_atom": 1.11, "mean_states_per_eV_per_atom_in_ranges_from_the_fermi_level": {"−1.5 to 0 eV": 1.68, "−0.3 to 0 eV": 1.06, "0 to 0.3 eV": 1.34, "0 to 1.5 eV": 0.67}, "shares_at_the_fermi_level_percent": {"Ni 3d": 85, "Pt 5d": 8, "the rest": 8}, "states_at_the_fermi_level_per_eV_per_atom_of_its_element": {"Ni 3d": 1.18, "Pt 5d": 0.43}}, "structure": {"cell": {"a": 5.677, "c": 3.602}, "sites": [["Ni", "8h", 0.1949, 0.404, 0], ["Pt", "2a", 0, 0, 0]], "relaxed_in": "r²SCAN", "starting_structure": "a calculated one from the Alexandria database"}, "ground_state": {"method": "r²SCAN", "program": "our DFT code", "energy_above_hull_meV_per_atom": 5, "magnetic_order": "ferromagnetic"}, "notes_on_the_results": {"notes": ["Within 1.5 eV of the Fermi level the density of states, per eV and atom and averaged over about 0.1 eV, is highest (2.62) at −1.10 eV. Within 1.5 eV of the Fermi level it is lowest (0.28) at the upper end of that range."]}, "run_times": {"this_property": ["Our DFT code, r²SCAN single point with density of states (5 atoms, 12×12×12 k-mesh, 22×22×22 k-mesh for the density of states, spin-polarised): 51 s on 16 vCPUs (AMD EPYC)."]}}